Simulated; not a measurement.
{"formula": "SrIrAl9", "space_group": "P6_3/mmc", "property": "electric field gradients and quadrupole couplings", "method": {"name": "r²SCAN", "program": "dft", "known_error": "These runs use's own PAW data, which differ from the ground state's."}, "notes": ["The gradients are for atoms at rest. Vzz is the tensor's principal value of largest size. A coupling is the size of eQVzz/h, for the isotope's tabulated quadrupole moment Q (Stone, IAEA, INDC(NDS)-0833, 2021). A site's number counts its element's sites in the structure's order.", "Spin–orbit coupling is left out, which can move the gradients at and beside Ir. In our tests it moved some heavy elements' by next to nothing, and Bi's in Bi₂Se₃ by over half."], "caution": "Some of these results are doubtful; see the notes after them.", "structure": {"cell": {"a": 7.56, "c": 8.261}, "sites": [["Sr", "2b", 0, 0, 0.25], ["Ir", "2c", "1/3", "2/3", 0.25], ["Al", "6h", 0.5267, 0.0534, 0.25], ["Al", "12k", 0.2091, 0.4182, 0.0117]], "relaxed_in": "r²SCAN", "starting_structure": "a guess, made by putting other elements into another crystal's structure, and relaxing or resizing it with learned potentials"}, "values": {"sites": {"Sr": {"Vzz_1e21_V_per_m2": -1.98, "asymmetry": 0.0, "isotope": "87Sr", "quadrupole_coupling_size_MHz": 14.6, "highest_NQR_line_MHz": 2.44}, "Ir": {"Vzz_1e21_V_per_m2": -4.7, "asymmetry": 0.0, "Vzz_axis": "along c", "isotope": "191Ir", "quadrupole_coupling_size_MHz": 92.8, "highest_NQR_line_MHz": 46.4}, "Al1": {"Vzz_1e21_V_per_m2": 2.8, "asymmetry": 0.57, "isotope": "27Al", "quadrupole_coupling_size_MHz": 9.91, "highest_NQR_line_MHz": 2.81}, "Al2": {"Vzz_1e21_V_per_m2": -1.84, "asymmetry": 0.8, "isotope": "27Al", "quadrupole_coupling_size_MHz": 6.52, "highest_NQR_line_MHz": 1.78}}}, "ground_state": {"method": "r²SCAN", "program": "dft", "energy_above_hull_meV_per_atom": 1, "magnetic_order": "none"}, "notes_on_the_results": {"notes": ["At Ir, a coarser mesh of k-points changes the gradient by 5%.", "By Löwdin's projections in the DFT code, Ir's d orbitals hold 8.22 electrons, and dxy + dx²−y² − (dxz + dyz)/2 − dz² is +0.04, with z along the axis of Vzz. These counts move charge from anions to cations, so they compare only between sites with like neighbours, and to about 0.03 electron. A positive imbalance makes Vzz more positive, but uneven p orbitals, which aren't counted, often outweigh it.", "The gradient at Ir is less sure than the known error says.", "At Sr, Al1 and Al2, a coarser mesh of k-points may change the gradient by up to a quarter, or by 0.04 × 10²¹ V/m² where it is small."]}, "run_times": {"this_property": ["r²SCAN single point with electric field gradients (22 atoms, 648 k-points): 50 s on 4 vCPUs (Intel Xeon).", "r²SCAN single point with electric field gradients on a coarser k-mesh as a check (22 atoms, 294 k-points): 50 s on 4 vCPUs (Intel Xeon).", "r²SCAN single point (22 atoms, 294 k-points): 9 s on 16 vCPUs (AMD EPYC).", "Together these used 9.1 vCPU-minutes."]}}